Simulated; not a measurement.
{"formula": "GeO2", "space_group": "P4_2/mnm", "property": "relaxed structure and ground state", "method": {"name": "PBE+D3", "program": "dft", "in_general": "The crystal is relaxed with density functional theory in a plane-wave PAW code, using PBE+D3, with spin. That is PBE, a GGA functional, with the D3(BJ) correction for dispersion forces. DFT starts from a learned potential's guess (PET-MAD or PET-OMat) where that lies near the starting structure, and from the starting structure too where the guess goes far. A few collinear magnetic orders are tried wherever a moment survives, and the relaxation keeps the starting symmetry unless such an order lowers it. All this is at 0 K, for perfectly ordered crystals, without zero-point energy, spin–orbit coupling or a Hubbard U."}, "values": {"volume_Å3_per_atom": 9.58, "density_g_per_cm3": 6.04, "formation_energy_eV_per_atom": -1.687, "band_gap_eV": 1.41, "least_direct_gap_eV": 1.41, "magnetic_order": "none"}, "structure": {"cell": {"a": 4.453, "c": 2.899}, "sites": [["Ge", "2a", 0, 0, 0], ["O", "4f", 0.3064, 0.3064, 0]], "relaxed_in": "PBE+D3", "starting_structure": "a measured one from the Crystallography Open Database", "before_relaxation": {"space_group": "P4_2/mnm", "cell": {"a": 4.397, "c": 2.863}, "sites": [["Ge", "2a", 0, 0, 0], ["O", "4f", 0.3063, 0.3063, 0]]}}, "measured": ["Measured at an unlisted temperature: a = 4.397 Å and c = 2.863 Å (Haines et al., Physics and Chemistry of Minerals, 2000; COD 9006849). The relaxed volume is 3.9% larger. In the measured cell, the relaxed fractional coordinates put every atom within 0.01 Å of its measured place."], "notes_on_the_results": {"notes": ["Relaxed GeO₂: space group P4_2/mnm, 6 atoms in the primitive cell, 9.58 Å³ per atom, 6.04 g/cm³", "Neighbours: Ge has 6 O (4 at 1.89 and 2 at 1.93 Å) [GeO₆ octahedron, angles 80 to 100°]. O has 3 Ge (2 at 1.89 and 1 at 1.93 Å). The shortest Ge–Ge distance is 2.90 Å.", "Formation energy: −1.687 eV per atom, from Ge (space group Fd-3m) and O₂ molecules.", "Magnetism: no moments survive from a start with parallel spins.", "Band gap (PBE+D3): 1.41 eV, direct, at Γ."]}, "run_times": {"this_calculation": ["PBE+D3 single point, 2 runs (6 atoms): 2 s (648 k-points) and 4 s (160 k-points, spin-polarised) on 4 vCPUs (Intel Xeon).", "PBE+D3 relaxation (6 atoms, 160 k-points, 6 steps): 7 s on 4 vCPUs (Intel Xeon).", "PBE+D3 single point with band energies, 2 runs (6 atoms, 144 k-points): 2 s (bands at 3 k-points) and 3 s (bands at 118 k-points) on 4 vCPUs (Intel Xeon).", "s-dftd3, D3 dispersion energies at several volumes (6 atoms): 2 s on 4 vCPUs (AMD EPYC).", "Together these used 80 vCPU-seconds."]}}